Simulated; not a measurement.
{"film": "amorphous In–Ga–Zn oxide (In:Ga:Zn = 3:2:1)", "defect": "an oxygen vacancy", "method": "Plane-wave PAW DFT in VASP 6.6.1, with the potentials In_d, Ga_d_GW, Zn, O and H, at 450 eV, in a periodic amorphous cell of about 72 metal atoms, made self-consistent at the one k-point (¼, ¼, ¼). Each run begins with a rough one in PBEsol, which in a charged cell gives a BRMIX warning, as it starts from neutral atoms. Every run is a single point at a structure that r²SCAN relaxed in our DFT code, in a cell that a learned potential had quenched. A defect's structure is a minimum from a search about one site. It needn't be the lowest there, nor its charge the stable one. The cell has one defect for about 100 O, and a uniform background cancels any charge. Its O are matched to the perfect film's by the least movement, which also names any vacant site, and a distance from the defect is from the nearest of that site and its H. r²SCAN and LAK are meta-GGAs, and HSE06 is a screened hybrid. A shift is a core electron's binding energy, as XPS sees it, less its element's mean in the perfect cell. An initial-state shift has no hole, and is that of the depth of r²SCAN's 1s level, for the metals too. A shift with the hole comes from the cost in total energy of taking an electron from one atom's O 1s, In 3d, Ga 2p or Zn 2p shell and out of the cell, while the valence electrons relax, without spin, and the atoms and the other core electrons are held. That cost less the 1s level's depth is set against its mean over eight O, or two atoms of that metal, drawn at random from the perfect cell, and the difference is added to the initial-state shift. A defect's cell is aligned with the perfect one on the levels of the half of the atoms that lie furthest from the defect. The atoms described are any hydroxyl's O, the nearest metal to any H on metal and, where electrons are trapped, the nearby metal or pair of metals whose spheres gain most s electrons in r²SCAN. Beside an H, those must also match the metals that hold the electrons in our DFT code. If that leaves no O or no metal, the most changed one is added, which is that within 4 Å whose 1s level the defect moves most, up or down. In, Ga and Zn count as bonded to O within 2.65, 2.35 and 2.5 Å, and to H within 2.45, 2.2 and 2.25, and H to O within 1.3.", "film's_making": "The film is modelled by 8 cubic, periodic and stoichiometric cells of 174 atoms, with no surface and no hydrogen of their own. A learned potential cooled each from a melt, at 10 K/ps from 1,900 to 700 K, at no pressure. r²SCAN relaxed the cells to zero pressure, though a cube keeps a shear stress of about 1 GPa, and aged them: it put a vacancy (neutral, and +2) or a proton at each O, or a hydride beside each metal atom, relaxed, undid that and relaxed again, and kept any form that was over 0.04 eV lower with no O–O or metal–metal bond. A wider search can still find lower ones. A sputtered or ALD film isn't made so, and its structure may differ.", "known_errors": "An initial-state shift can have the wrong sign beside a defect: in our first 450 or so defects, r²SCAN's hole added 0.4 to 1.0 eV at a hydroxyl, and took 0.3 to 1.0 eV from a metal with trapped electrons, 0.2 ± 0.1 from a hydride's metal and 0.1 ± 0.2 from an O beside a vacancy. Beside a charged defect that was alone, with no free carriers, the shifts would be roughly 0.2 eV higher for each positive charge and lower for each negative one, which can be 100% of them, and that isn't added. The few drawn atoms leave the zero of the shifts with a hole unsure by about 0.04 eV, or 8% of a shift of 0.5 eV. In five defects' cells, a cutoff of 600 eV or four k-points moved r²SCAN's shifts by at most 0.01 eV, or 2% of their mean size. Between gases, such shifts were within about 5% of those of PySCF with all electrons, though each metal had only two or three gases. No larger cell was tried, and no second code has repeated a film.", "lab_check": "Against hydroxyls' measured O 1s shifts in eight crystalline hydroxides and oxyhydroxides, r²SCAN's were 14% (0.16 eV) off on average, mostly too small, which passes our bar of 25%. LAK's and HSE06's were 12% off. In amorphous InGaZnO₄, ZnGa₂O₄ and ZnAl₂O₄, seven separations of O 1s from a metal's line, less the same in that metal's own oxide, were 92% (0.23 eV) off in r²SCAN, which misses that bar, though the sources themselves scatter by 0.1 to 0.3 eV. The shifts of metal–metal bonds in GaSe and InSe had the right sign and were 33% too small, but are too few for a test. No shift at a vacancy or a hydride was checked.", "series": "XPS shifts: oxygen vacancies in amorphous In–Ga–Zn oxide (In:Ga:Zn = 3:2:1)", "cell": {"name": "cell 6, site 85", "atoms_with_no_defect": "In36 Ga24 Zn12 O102", "side_Å": 13.09, "film's_density_g/cm³": 6.15}, "charge": "0", "metals_about_the_vacant_site_in_the_perfect_film": "In3", "atoms_within_4_Å_of_the_defect_or_described_below,_by_their_numbers_in_this_cell,_xyz_in_Å": "the vacant site: 0.00 0.00 0.00; In 3: -0.73 0.65 1.38; In 18: 0.91 -1.73 -0.34; In 2: -0.53 1.46 -1.70; O 130: -1.33 2.34 0.14; O 160: -0.17 -1.84 -2.10; O 142: 2.74 -0.77 -0.32; O 154: -2.33 0.30 -1.71; Ga 48: -1.96 -1.52 -1.70; O 80: 0.47 -2.86 1.42; O 103: 1.34 2.42 -1.70; O 121: -2.31 -2.29 -0.09; O 115: 0.32 2.38 2.28; O 118: -2.91 0.33 1.67; Ga 40: 3.23 -0.07 1.26; Zn 63: 0.86 -1.65 2.99; O 137: -0.54 -0.29 3.50; O 101: 2.88 1.81 1.06; Ga 37: 2.88 2.27 -0.76; Ga 53: -3.32 -1.40 1.20; O 77: 2.58 -0.70 2.84; O 139: -0.57 0.86 -3.80", "about_this_form": ["In r²SCAN this form's highest filled level lies 0.3 to 0.7 eV under the conduction edge. "], "atoms": [{"line": "O 1s of atom 154", "is": "the most changed O within 4 Å", "neighbours_(and_how_many_O_each_metal_has)": "Ga at 1.86 Å (4 O), Zn at 1.92 Å (4 O), In at 2.15 Å (5 O)", "from_the_defect_Å": 2.91, "in_the_perfect_film": "Ga at 1.85 Å (4 O), Zn at 1.89 Å (4 O), In at 2.17 Å (6 O)", "moved_from_there_Å": 0.05, "initial-state_shift_in_r²SCAN_eV": 0.09, "of_which_the_change_from_the_perfect_film_eV": 0.28, "shift_with_the_hole_eV": {"r²SCAN": 0.04, "LAK": 0.03, "HSE06": 0.0}}, {"line": "In 3d of atom 3", "is": "a metal with a share of the trapped electrons", "neighbours": "O at 2.18, 2.21, 2.23 and 2.32 Å; nearest metal In at 3.19 Å", "from_the_defect_Å": 1.69, "in_the_perfect_film": "O at 2.08, 2.11, 2.14, 2.15 and 2.18 Å; nearest metal Zn at 3.09 Å", "moved_from_there_Å": 0.4, "s_electrons_gained_in_r²SCAN": 0.14, "initial-state_shift_in_r²SCAN_eV": 0.3, "of_which_the_change_from_the_perfect_film_eV": 0.33, "shift_with_the_hole_eV": {"r²SCAN": -0.39, "LAK": -0.37, "HSE06": -0.44}}], "other_atoms_within_4_Å": {"columns": "the atom (and its neighbours), its distance from the defect in Å, its initial-state shift in r²SCAN, and the change in that from the perfect film, in eV", "rows": ["In 18 (4 O, was 5 O) 1.98 0.16 0.65", "In 2 (5 O, was 6 O) 2.30 0.24 0.49", "O 130 (In3Zn) 2.69 -0.60 0.14", "O 160 (In2Ga) 2.80 0.20 0.22", "O 142 (InGaZn) 2.86 -0.10 0.22", "Ga 48 (4 O) 3.01 -0.35 0.10", "O 80 (In3Zn) 3.23 0.32 0.07", "O 103 (In2Ga) 3.24 -0.02 0.20", "O 121 (InGa2) 3.25 0.05 0.09", "O 115 (InGaZn) 3.31 -0.18 0.02", "O 118 (In2Ga) 3.38 0.21 -0.19", "Ga 40 (4 O) 3.47 -0.20 0.07", "Zn 63 (4 O) 3.53 0.07 0.05", "O 137 (In3Zn) 3.55 0.35 -0.23", "O 101 (Ga3) 3.56 0.76 -0.01", "Ga 37 (4 O) 3.74 0.34 0.07", "Ga 53 (4 O) 3.80 -0.23 -0.05", "O 77 (Ga2Zn) 3.90 0.00 0.03", "O 139 (In2Ga) 3.94 0.23 0.14"]}, "initial-state_shifts_in_r²SCAN_of_the_cell's_101_O": {"mean_change_from_the_perfect_film_of_the_13_within_4_Å_eV": 0.08, "greatest_eV": {"here": 0.76, "at_the_same_sites_in_the_perfect_film": 0.77}, "number_over_+0.8_eV": {"here": 0, "at_the_same_sites_in_the_perfect_film": 0}}, "mean_seconds_for_one_hole_on_16_vCPUs,_with_the_last_two_starting_from_r²SCAN's_orbitals": {"the start in PBEsol": 244, "r²SCAN": 330, "LAK": 448, "HSE06": 3028}, "run_times": ["r²SCAN ground state, with core levels and field gradients, in VASP, 2 runs (173 to 174 atoms): 574 to 1,103 s each on 16 vCPUs (AMD EPYC, Intel Xeon).", "single points with a core hole in r²SCAN, then LAK, then HSE06, in VASP, 2 runs (173 atoms): 3,685 to 4,420 s each on 16 vCPUs (AMD EPYC, Intel Xeon).", "LAK ground state, with core levels and field gradients, in VASP (173 atoms): 946 s on 16 vCPUs (AMD EPYC).", "HSE06 ground state, with core levels and field gradients, in VASP (173 atoms): 4,323 s on 16 vCPUs (AMD EPYC)."]}